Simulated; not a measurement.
{"formula": "Cs2GeCl6", "space_group": "Fm-3m", "property": "Seebeck coefficient against doping and temperature", "of": {"carriers": "holes"}, "method": {"name": "Boltzmann equation at a constant relaxation time, on r²SCAN's bands with spin–orbit coupling and without rVV10", "program": "The DFT code and BoltzTraP2 26.3.1", "known_error": "In our only tests with gaps over 1 eV in r²SCAN, on three oxides and TiCoSb, whose gaps reach 2.2 eV, it fell short of all 14 measured coefficients, typically by a third."}, "notes": ["BoltzTraP2 interpolated the bands from 32 k-points that symmetry leaves distinct, and misses further points near the edges by about 1 meV.", "Each mass is that of one parabolic band with as many holes and the same conductivity or Seebeck coefficient.", "While one sign of carrier conducts, the coefficient depends on how the relaxation time changes with energy, and not on its length. The second set of values has scattering in proportion to the density of states, which in doped crystals missed measurements by more, nearly always falling short, and sometimes had the wrong sign.", "Doping only moves the Fermi level in the static crystal's bands, which is crude at 10²¹ per cm³. Phonon drag and polarons are left out, and whether the crystal can be so doped or so heated isn't calculated.", "The remaining notes are on the crystal's structure and ground state.", "The gap of a halide in r²SCAN+rVV10 is typically 25 to 35% too narrow, by our tests."], "caution": "Some of these results are doubtful; see the notes after them.", "values": {"net_doping_per_cm3": [1e+18, 1e+19, 1e+20, 1e+21], "seebeck_coefficient_microvolt_per_K": {"300 K": [742, 544, 347, 158], "600 K": [804, 605, 407, 209], "900 K": [834, 636, 438, 239]}, "seebeck_coefficient_with_scattering_by_density_of_states_microvolt_per_K": {"300 K": [672, 475, 283, 123], "600 K": [767, 569, 371, 180], "900 K": [811, 613, 415, 219]}, "conductivity_over_relaxation_time_1e18_per_ohm_m_s": {"300 K": [0.01, 0.1, 0.99, 9.4], "600 K": [0.0078, 0.078, 0.78, 7.3], "900 K": [0.0061, 0.061, 0.61, 5.8]}, "fermi_level_below_the_valence_band_top_eV": {"300 K": [-0.15, -0.09, -0.03, 0.04], "600 K": [-0.37, -0.25, -0.13, 0.0], "900 K": [-0.61, -0.43, -0.25, -0.06]}, "conductivity_mass_in_electron_masses": {"300 K": [2.8, 2.8, 2.8, 3.0], "600 K": [3.6, 3.6, 3.6, 3.8], "900 K": [4.6, 4.6, 4.6, 4.9]}, "seebeck_mass_in_electron_masses": {"300 K": [6.9, 6.9, 6.9, 6.6], "600 K": [5.5, 5.5, 5.5, 5.2], "900 K": [4.7, 4.7, 4.6, 4.5]}, "highest_power_factor_over_relaxation_time_1e10_W_per_m_K2_s": {"300 K": 24, "600 K": 32, "900 K": 33}, "doping_at_that_power_factor_per_cm3": {"300 K": 9e+20, "600 K": 1e+21, "900 K": 1e+21}, "seebeck_coefficient_at_that_power_factor_microvolt_per_K": {"300 K": 167, "600 K": 209, "900 K": 239}, "gap_of_these_bands_eV": 2.53}, "structure": {"cell": {"a": 10.147}, "sites": [["Cs", "8c", 0.25, 0.25, 0.25], ["Ge", "4a", 0, 0, 0], ["Cl", "24e", 0.2281, 0, 0]], "relaxed_in": "r²SCAN+rVV10", "starting_structure": "a measured one from the Crystallography Open Database"}, "ground_state": {"method": "r²SCAN+rVV10", "program": "dft", "energy_above_hull_meV_per_atom": 0, "magnetic_order": "none"}, "notes_on_the_results": {"notes": ["The bands have a gap of 2.53 eV, against a gap of 2.55 eV without spin–orbit coupling.", "Within 0.3 eV of their top, the valence bands have maxima at Γ (one valley, shared by 2 bands) and at Γ (one valley, 0.07 eV lower).", "The highest power factor is sought among the dopings of 10¹⁷ to 10²¹ per cm³ that give the coefficient the carriers' own sign, and leave the Fermi level within 0.5 eV of the gap. At 600 and 900 K it is still rising at one of those limits."]}, "run_times": {"this_property": ["r²SCAN single point, 2 runs (9 atoms): 6 s (4×4×4 k-mesh) and 7 s (6×6×6 k-mesh) on 4 vCPUs (AMD EPYC).", "r²SCAN single point with band energies, 2 runs (9 atoms, 4×4×4 k-mesh): 6 s (bands at 20 k-points) and 6 s (bands at 2 k-points) on 4 vCPUs (AMD EPYC).", "r²SCAN+SOC single point with band energies, 2 runs (9 atoms, 4×4×4 k-mesh): 7 s (bands at 16 k-points) and 12 s (bands at 44 k-points) on 16 vCPUs (AMD EPYC).", "BoltzTraP2, band interpolation and Boltzmann transport (9 atoms, 12 bands, 32 irreducible k-points): 6 s on 4 vCPUs (AMD EPYC).", "BoltzTraP2, band interpolation and search for valleys (9 atoms, 12 bands, 32 irreducible k-points): 2 s on 4 vCPUs (AMD EPYC).", "Together these used 7.3 vCPU-minutes."]}}